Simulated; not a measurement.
{"formula": "Au4Sn3", "space_group": "I-43d", "property": "electric field gradients and quadrupole couplings", "method": {"name": "r²SCAN", "program": "dft", "known_error": "These runs use's own PAW data, which differ from the ground state's."}, "notes": ["The gradients are for atoms at rest. Vzz is the tensor's principal value of largest size. A coupling is the size of eQVzz/h, for the isotope's tabulated quadrupole moment Q (Stone, IAEA, INDC(NDS)-0833, 2021).", "Spin–orbit coupling is left out, which can move the gradients at and beside Au and Sn. In our tests it moved some heavy elements' by next to nothing, and Bi's in Bi₂Se₃ by over half."], "caution": "Some of these results are doubtful; see the notes after them.", "structure": {"cell": {"a": 8.435}, "sites": [["Au", "16c", 0.0853, 0.0853, 0.0853], ["Sn", "12a", 0.375, 0, 0.25]], "relaxed_in": "r²SCAN", "starting_structure": "a calculated one from the Alexandria database"}, "values": {"sites": {"Au": {"Vzz_1e21_V_per_m2": 4.67, "asymmetry": 0.0, "Vzz_axis": "along ⟨111⟩", "isotope": "197Au", "quadrupole_coupling_size_MHz": 61.7, "highest_NQR_line_MHz": 30.9}, "Sn": {"Vzz_1e21_V_per_m2": 0.99, "asymmetry": 0.0}}}, "ground_state": {"method": "r²SCAN", "program": "dft", "energy_above_hull_meV_per_atom": 83, "magnetic_order": "none"}, "notes_on_the_results": {"notes": ["Among the atoms of Au, Vzz lies along 4 different directions.", "By Löwdin's projections in the DFT code, Au's d orbitals hold 9.67 electrons, and dxy + dx²−y² − (dxz + dyz)/2 − dz² is +0.01, with z along the axis of Vzz. These counts move charge from anions to cations, so they compare only between sites with like neighbours, and to about 0.03 electron. A positive imbalance makes Vzz more positive, but uneven p orbitals, which aren't counted, often outweigh it.", "The gradient at Au is less sure than the known error says. Those of linear gold(I) were 11 to 38% too small, and those of square-planar gold(III) up to 1.9 mm/s off, most of all where the measured one is near zero.", "At Sn, a coarser mesh of k-points may change the gradient by up to a quarter, or by 0.04 × 10²¹ V/m² where it is small."]}, "run_times": {"this_property": ["r²SCAN single point with electric field gradients (14 atoms, 9×9×9 k-mesh): 76 s on 4 vCPUs (Intel Xeon).", "r²SCAN single point with electric field gradients on a coarser k-mesh as a check (14 atoms, 7×7×7 k-mesh): 28 s on 4 vCPUs (Intel Xeon).", "r²SCAN single point (14 atoms, 7×7×7 k-mesh): 46 s on 4 vCPUs (Intel Xeon).", "Together these used 10 vCPU-minutes."]}}